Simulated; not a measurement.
{"fragment": "BH2", "formula": "BH2", "covered_by": "Cl*, 8 in the cell, or 7.8 a nm²", "face": "Ir(111)", "about": "Part of a network of reactions for the thermal atomic layer deposition of Ir on itself. The slab was cut from the crystal at rev-vdW-DF2's lattice (a = 3.859 Å), and is 11.1 Å thick, with its lowest 67% of atoms held. In rev-vdW-DF2's tests of this slab with Cl, CO and an adatom, a finer k-mesh than the energies' moved an energy of adsorption by up to 0.02 eV (1.0%), a wider cell (where the site was the same) by 0.05 eV (2.3%), and more held layers by 0.06 eV (2.9%), where the percentages are of those energies' mean size.", "method": "Plane-wave PAW DFT in our DFT code. rev-vdW-DF2 made the structures and vibrations, from starts that learned potentials proposed, and r²SCAN+rVV10, optB88-vdW and RPBE are single points on those structures. optB88-vdW is close kin to rev-vdW-DF2, so their agreement shows little. RPBE has no dispersion, so it binds large fragments too weakly, to the slab and to each other. A star marks what is adsorbed. Energies are electronic, with no zero-point energy unless they say so. PET-MAD ran with D3 dispersion. The slab is Ir96, with its lowest 64 atoms held, in a cell of 1.03 nm² by 27.5 Å, with a dipole correction. Its k-mesh is 2×2 shifted for structures and 3×3 shifted for energies, which are extrapolated from a Gaussian smearing of 0.2 eV. Each energy had a search for lower electronic states. rev-vdW-DF2's also tested for a magnet, and the other methods have spin only where it found one. In a bond or a structure the slab's atoms are marked (s) and the layer's (l), and z is from the slab's highest atom under the layer alone. Atoms count as bonded within 1.22 times the sum of their covalent radii plus 0.1 Å, and hollows of different stacking aren't told apart. Wavenumbers are with the slab held still, so by the reduced mass the stretch of a bond to one of its atoms is too low, by up to about half where that atom is much the lighter. The layer is held still too, so the stretch of a heavy atom's bond to one of its light atoms can be several times too low. The layer's copies are spectators, and whatever the equation names is added to them. Every structure has that same count, which stay whole on the slab but are arranged anew, and its energy is taken against the layer alone, as its own search arranged it, which needn't be the lowest way. What is added can squeeze the spectators into the rest of a small cell, which can cost more than on a wide face at this coverage. Only a metal atom that is added, bare or in a complex, may bond to spectators, and not if one of its ligands is their like. Any other bond to one counts as another species, and so as another step. Whether such a layer would form, or last at a process's temperature, isn't tested here.", "the_layer_alone_in_rev-vdW-DF2": {"copies_by_their_bonds": {"Cl to 1 Ir": 4, "Cl to 3 Ir": 4}}, "known_errors": ["Against 9 binding energies of H, O and small molecules on Ru, Rh and Ir, derived from measurements, the mean absolute error was 0.33 eV (29% of the mean size) in rev-vdW-DF2, 0.49 (43%) in r²SCAN+rVV10, 0.33 (29%) in optB88-vdW and 0.29 (25%) in RPBE. In rev-vdW-DF2, all of them were too strong. RPBE's error is mostly that of NH₃ and two alkanes, which it binds too weakly or not at all. In rev-vdW-DF2, 7 differences between them of over 0.2 eV (0.61 on average) were 25% off, and 100% had the right sign. So rev-vdW-DF2 missed our pass mark (0.2 eV and 25%, with differences under 50% off and 85% right in sign). Trends between faces are barely tested. No measured case had a halogen, a precursor or a large ligand, or was on Mo or a compound.", "That check is of clean faces. Among spectators only two values were checked, water's binding among O on Ru and CO's barrier to burning among O on Rh (with 0.44 of a layer, against the measured 0.5), and the mean absolute error was 0.18 eV (20% of the mean size) in rev-vdW-DF2, 0.33 (37%) in r²SCAN+rVV10, 0.18 (21%) in optB88-vdW and 0.27 (30%) in RPBE. These are too few for a pass.", "A lower arrangement may exist. A fragment that is no step's reactant has seldom had such a start.", "Of 161 random states and tops on covered faces, a search twice as long from another seed found one lower by over 0.1 eV for 29 (18%), by 1.12 eV at most, and only a higher one for 25. It found one for 1 of the 2 that had none.", "In 14 random cases with no spin in the narrower cells, VASP's r²SCAN+rVV10 gave the saddles' heights over their two ends within 0.008 eV of this program's on average (1.0% of their mean size), and 0.04 eV at worst."], "search": "The learned potential PET-MAD relaxed 72 starts, and then 32 changes to the lowest. Some were set aside, as it bonded to a spectator (29 starts); it broke up (17 starts); a spectator rose out of contact with the slab (13 starts). Another learned potential relaxed the lowest again. DFT relaxed 3 of the proposed structures.", "reaction": "BH3(g) → BH2* + 0.5 H2(g)", "its_energy_eV": {"covered": {"rev-vdW-DF2": -1.55, "r²SCAN+rVV10": -1.73, "optB88-vdW": -1.36, "RPBE": -0.86, "range": "0.87 eV, 63% of their mean size (0.37 eV without RPBE)", "signs": "agree"}, "clean": {"rev-vdW-DF2": -2.28, "r²SCAN+rVV10": -2.62, "optB88-vdW": -2.03, "RPBE": -1.75}}, "rise_from_the_clean_face_eV": {"rev-vdW-DF2": 0.73, "r²SCAN+rVV10": 0.89, "optB88-vdW": 0.66, "RPBE": 0.89, "range": "0.23 eV, 29% of their mean size (0.23 eV without RPBE)", "signs": "agree"}, "in_rev-vdW-DF2": {"bonded": "B to 3 Ir; H to 1 Ir", "bonded_on_the_clean_face": "B to 3 Ir; H to 1 Ir (×2)", "bonds_to_the_slab_Å": {"B1–Ir(s)": [2.11, 2.12, 2.17], "H3–Ir(s)": [1.65]}, "own_bonds_Å": {"B1–H2": 1.2, "B1–H3": 1.49}, "bader_charge_e": 0.29, "bader_charges_e": {"B1": 0.95, "H2": -0.53, "H3": -0.14}, "work_function_eV": {"the_layer_alone": 6.01, "with_it": 5.83}, "wavenumbers_cm-1": "352 425 567 605 669 740 964 1954 2553", "to_the_nearest_spectators_Å": ["H3–Cl(l) 2.53", "H3–Cl(l) 2.54", "B1–Cl(l) 3.08"], "structure_Å": "B1 0.00 0.00 1.44; H2 0.13 0.07 2.64; H3 -1.30 -0.72 1.56; Ir(s) -1.34 -0.76 -0.09; Ir(s) 1.41 -0.81 0.09; Ir(s) 0.00 1.63 0.09; Cl(l) -1.29 -3.21 2.02; Cl(l) -3.49 0.49 2.01; Cl(l) 2.19 -2.07 2.04"}, "doubts": ["Some of these results are doubtful; see the notes after them."], "notes_on_the_results": {"doubts": ["In rev-vdW-DF2 1 of 3 starts of BH2* didn't stay as they were. The lowest of those became BH* + H*, 0.13 eV below the given state, which may be short-lived."]}, "run_times": ["a search for a fragment's layers with the learned potential PET-MAD (112 atoms): 2,053 s on 16 vCPUs (AMD EPYC).", "anneals by molecular dynamics, and relaxations with a learned potential, and not DFT (104 atoms): 101 s on one shared H100.", "relaxations with a learned potential, and not DFT, 2 runs (104 to 107 atoms): 1 s each on one shared H100.", "rev-vdW-DF2 relaxation of a slab in our DFT code, 8 runs (104 to 107 atoms): 65 to 379 s each on 16 vCPUs (AMD EPYC, Intel Xeon).", "rev-vdW-DF2 single point on a slab in our DFT code, with a search for lower electronic states, 3 runs (104 to 107 atoms): 75 to 515 s each on 16 vCPUs (AMD EPYC).", "a search for a fragment's poses with the learned potential PET-MAD (99 atoms): 108 s on 16 vCPUs (AMD EPYC).", "a search for a fragment's poses among spectators with the learned potential PET-MAD (107 atoms): 534 s on 16 vCPUs (AMD EPYC).", "r²SCAN+rVV10 single point on a slab in our DFT code, with a search for lower electronic states, 2 runs (104 to 107 atoms): 242 to 536 s each on 16 vCPUs (AMD EPYC, Intel Xeon).", "optB88-vdW single point on a slab in our DFT code, with a search for lower electronic states, 2 runs (104 to 107 atoms): 56 to 80 s each on 16 vCPUs (AMD EPYC).", "RPBE single point on a slab in our DFT code, with a search for lower electronic states, 2 runs (104 to 107 atoms): 60 to 91 s each on 16 vCPUs (AMD EPYC, Intel Xeon).", "rev-vdW-DF2 force constants of an adsorbate by finite differences in our DFT code (107 atoms): 513 s on 16 vCPUs (Intel Xeon)."]}